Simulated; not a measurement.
{"formula": "CuGaTeS", "space_group": "Cc", "property": "point defect", "of": {"defect": "Te vacancy"}, "method": {"name": "r²SCAN supercell at one k-point, searched from several starting structures in PBEsol, corrected for its size, and set against HSE06's band edges", "program": "VASP 6.6.1, with our DFT code for the band edges and the permittivity, and pydefect 0.10.1 for the correction", "known_error": "Seven anion vacancies' levels were 0.6 eV from measured ones on average; formation energies were 0.5 eV off for Schottky and Frenkel pairs, nearly all in halides, and a like calculation of neutral oxygen vacancies was 0.8 eV off."}, "notes": ["Charges from +2 to −4 were calculated, in a supercell of 48 atoms whose images lie 10.6 Å apart. There, at one mean-value k-point, away from Γ, VASP relaxed 23 defect structures with PBEsol, and then, with r²SCAN, the best at each charge that the defect held. A relaxation stops, often at its first step in the second functional, once it is predicted to gain under 4 meV more in the first or 8 meV in the second, and that gain is counted. One that runs out of steps may have up to 50 meV left. The size correction (after Kumagai and Oba) uses a static permittivity of 11.8 to 12.9 by axis.", "The remaining notes are on the crystal's structure and ground state.", "r²SCAN puts Cu's and Ag's filled d levels too high, so such a compound's gap is typically 0.6 to 1.1 eV too narrow, and can close."], "caution": "Some of these results are doubtful; see the notes after them.", "values": {"host_band_gap_eV": 1.62, "stable_charges": [2, 0, -2], "further_charges_may_be_stable": true, "transition_levels": [{"charges": "+2/0", "above_valence_band_eV": 0.24, "below_conduction_band_eV": 1.38}, {"charges": "0/-2", "above_valence_band_eV": 1.13, "below_conduction_band_eV": 0.5}], "formation_energy_with_fermi_level_at_valence_band_top_eV": {"+2": 1.32, "+1": 2.17, "0": 1.81, "-1": 3.02, "-2": 4.06, "-3": 6.24, "-4": 7.57}, "formation_energy_with_fermi_level_in_mid_gap_eV": 1.81, "growth_for_these_energies": {"favours_the_defect": "most", "chemical_potentials_from_elements_at_0_K_eV": {"Te": -0.48}, "in_equilibrium_with": ["the phases into which the crystal would decompose, in its place", "solid CuGaTe₂ from the Materials Project", "solid Cu₅Ga (structure by analogy)", "solid GaTe from the Materials Project"]}, "opposite_growth": {"chemical_potentials_from_elements_at_0_K_eV": {"Te": 0.0}, "in_equilibrium_with": ["the phases into which the crystal would decompose, in its place", "elemental Te"], "adds_to_formation_energy_eV": 0.48}}, "structure": {"cell": {"a": 8.021, "b": 8.025, "c": 6.854, "beta": 124.91}, "sites": [["Cu", "4a", 0, 0.1517, 0], ["Ga", "4a", 0.0433, 0.3916, 0.4996], ["Te", "4a", 0.1456, 0.1189, 0.7502], ["S", "4a", 0.1524, 0.3752, 0.2495]], "relaxed_in": "r²SCAN", "starting_structure": "a calculated one from the Open Quantum Materials Database"}, "ground_state": {"method": "r²SCAN", "program": "our DFT code", "energy_above_hull_meV_per_atom": 40, "magnetic_order": "none"}, "notes_on_the_results": {"notes": ["Aligned by the mean electrostatic potential, HSE06's valence-band top lies 0.53 eV below r²SCAN's, and its conduction-band bottom 0.17 eV above r²SCAN's, whose gap is 0.92 eV with the supercell's settings. These values leave out spin–orbit coupling, which narrows the ground state's gap by 0.03 eV. Unless it is said below, a deep level stays put while those edges move, so its depth changes by that edge's shift.", "The level (+2/0) takes more than one electron at once (negative U), and there the charge +1 lies 0.60 eV higher. The level (0/−2) takes more than one electron at once, but there the charge −1 lies 0.08 eV higher, so near that a negative U isn't shown.", "At a charge of +2, its 2 nearest Cu (at first 2.59 Å away) move about 0.45 Å outwards, and its 2 nearest Ga (at first 2.61 Å away) move about 0.9 Å outwards. At a charge of 0, its 2 nearest Cu (at first 2.59 Å away) move about 0.45 Å outwards, and its 2 nearest Ga (at first 2.61 Å away) move about 0.5 Å inwards. At a charge of −2, one Cu atom nearby moves 2.0 Å, into the empty site, and then has 2 Ga at 2.42 Å, 1 Cu at 2.46 Å and 1 Te at 2.88 Å, while one other Cu atom moves 1.6 Å.", "At a charge of −4 it or the atoms near it can rearrange, but the best such structure that was found misses being stable by 0.26 eV where it comes nearest: one Cu atom nearby moves 2.1 Å, into the empty site, and then has 1 S at 2.27 Å, 2 Ga at 2.34 to 2.37 Å and 1 Cu at 2.50 Å, while one other Cu atom moves 1.5 Å.", "These energies put the crystal 40 meV per atom above its competing phases of other formulas, so it is taken as level with them, which narrows the chemical potentials' range or fixes them.", "The following capture's numbers are only for information, and aren't settled, since its level may in truth be shallow. At a charge of −2 the defect can capture a hole from the valence-band top, which frees 1.04 eV. The atoms then rearrange, by 25.6 amu^½ Å in mass-weighted distance, and give 0.23 eV to phonons, so the emission peaks at 0.81 eV. Of that relaxation, 0.03 eV is the correction for the cell's size, mostly for the ions' polarisation beyond it. The motion and its forces are only those within the cell. An atom moves by 1.5 Å or more, so that distance is too long if a like site lies nearer. By the forces that set off that motion, the phonons' mean energy is 15 meV, and so the Huang–Rhys factor is 16. That makes the band 0.14 eV wide at half its height in the cold, and 0.26 eV at 300 K. The two states' parabolas cross 0.70 eV up, which is the classical barrier to capture without light. Any error in HSE06's gap passes into these energies. This capture is at the level (−1/−2), 1.04 eV above the valence-band top and 0.58 eV below the conduction-band bottom. That isn't among the levels above, since the state at a charge of −1 misses being stable by 0.08 eV where it comes nearest. In that state, with one unpaired electron and 42% of the atoms' spin on two Ga, its 2 nearest Cu (at first 2.59 Å away) move about 0.4 Å outwards, and its 2 nearest Ga (at first 2.61 Å away) move about 0.6 Å inwards.", "That near the valence-band top, and at so high a charge, (+2/0) may not lie in the gap at all, given the error of the correction for the cell's size.", "The size correction reaches 2.9 eV, so the energy at a charge of −3 and −4 is less sure. The level (+2/0) lies inside r²SCAN's own valence band, and would leave the gap if it moved with that edge to HSE06's. At a charge of −2 it has in effect become Cu on Te's site beside a vacancy of Cu. No barrier to that change was calculated, so a plain vacancy may persist, with other levels. Only the nearest neighbours are listed, so longer bonds may be left out."]}, "run_times": {"this_property": ["Our DFT code, r²SCAN single point (8 atoms, 60 k-points): 13 s on 4 vCPUs (AMD EPYC).", "Our DFT code, HSE06 single point with band energies (8 atoms, 80 k-points, bands at 4 k-points): 2.7 min on 16 vCPUs (AMD EPYC).", "Our DFT code, r²SCAN single point with band energies (8 atoms, 5×5×5 k-mesh, bands at 4 k-points): 18 s on 4 vCPUs (AMD EPYC).", "Our DFT code, r²SCAN DFPT Γ-point phonons, permittivity and Born charges with their ground state (8 atoms, 128 k-points, further k-points of its own for the field's response): 3.0 min on 16 vCPUs (AMD EPYC).", "pydefect, finite-size charge corrections, 29 runs: 1 to 4 s each on 4 vCPUs (AMD EPYC), summing to 77 s.", "Its runs, timed or not, include those on the perfect crystal, and any on an element, but not those behind its hull of competing phases."]}}